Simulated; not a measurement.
{"formula": "SiC", "space_group": "R3m", "property": "spin–orbit splittings at the band edges", "method": {"name": "r²SCAN with spin–orbit coupling", "program": "our DFT code", "known_error": "In our tests on 11 semiconductors with no atom heavier than tellurium, r²SCAN's split-off energies were typically 5% under the measured ones (in Carrier and Wei, arXiv:cond-mat/0403409), while its gaps are usually too narrow, and its spin splittings have had only one test against measurement (Sakano et al., arXiv:1205.3005)."}, "notes": ["The bands, and so the gap, were made self-consistent with spin–orbit coupling, with no atom moved.", "Coordinates of k are in the reciprocal axes of the conventional cell.", "The remaining notes are on the crystal's structure and ground state.", "The gap in r²SCAN is typically 20 to 30% too narrow, by our tests."], "caution": "The crystal's structure or ground state is in some doubt; see the notes after the results.", "structure": {"cell": {"a": 3.078, "c": 219.052}, "sites": [["Si", "3a", 0, 0, 0], ["Si", "3a", 0, 0, 0.023], ["Si", "3a", 0, 0, 0.046], ["Si", "3a", 0, 0, 0.092], ["Si", "3a", 0, 0, 0.115], ["Si", "3a", 0, 0, 0.1609], ["Si", "3a", 0, 0, 0.1839], ["Si", "3a", 0, 0, 0.2299], ["Si", "3a", 0, 0, 0.2529], ["Si", "3a", 0, 0, 0.2989], ["Si", "3a", 0, 0, 0.3219], ["Si", "3a", 0, 0, 0.3678], ["Si", "3a", 0, 0, 0.4023], ["Si", "3a", 0, 0, 0.4368], ["Si", "3a", 0, 0, 0.4713], ["Si", "3a", 0, 0, 0.5058], ["Si", "3a", 0, 0, 0.5402], ["Si", "3a", 0, 0, 0.5747], ["Si", "3a", 0, 0, 0.6092], ["Si", "3a", 0, 0, 0.6437], ["Si", "3a", 0, 0, 0.6782], ["Si", "3a", 0, 0, 0.7241], ["Si", "3a", 0, 0, 0.7471], ["Si", "3a", 0, 0, 0.7931], ["Si", "3a", 0, 0, 0.8161], ["Si", "3a", 0, 0, 0.8621], ["Si", "3a", 0, 0, 0.8851], ["Si", "3a", 0, 0, 0.931], ["Si", "3a", 0, 0, 0.954], ["C", "3a", 0, 0, 0.0086], ["C", "3a", 0, 0, 0.0316], ["C", "3a", 0, 0, 0.0546], ["C", "3a", 0, 0, 0.1006], ["C", "3a", 0, 0, 0.1236], ["C", "3a", 0, 0, 0.1695], ["C", "3a", 0, 0, 0.1925], ["C", "3a", 0, 0, 0.2385], ["C", "3a", 0, 0, 0.2615], ["C", "3a", 0, 0, 0.3075], ["C", "3a", 0, 0, 0.3305], ["C", "3a", 0, 0, 0.3765], ["C", "3a", 0, 0, 0.411], ["C", "3a", 0, 0, 0.4454], ["C", "3a", 0, 0, 0.4799], ["C", "3a", 0, 0, 0.5144], ["C", "3a", 0, 0, 0.5489], ["C", "3a", 0, 0, 0.5834], ["C", "3a", 0, 0, 0.6179], ["C", "3a", 0, 0, 0.6523], ["C", "3a", 0, 0, 0.6868], ["C", "3a", 0, 0, 0.7328], ["C", "3a", 0, 0, 0.7558], ["C", "3a", 0, 0, 0.8017], ["C", "3a", 0, 0, 0.8247], ["C", "3a", 0, 0, 0.8707], ["C", "3a", 0, 0, 0.8937], ["C", "3a", 0, 0, 0.9397], ["C", "3a", 0, 0, 0.9627]], "relaxed_in": "r²SCAN", "starting_structure": "a calculated one from the Materials Project"}, "values": {"r²SCAN_gap_without_the_coupling_eV": 2.36, "r²SCAN_gap_with_the_coupling_eV": 2.35, "valence_top_at": "Γ", "conduction_bottom_at": "zone-boundary point k = (0, 0.5, 1)", "valence_spin_splitting_meV": 0, "valence_spin_splitting_coefficient_α_eV_Å": "under 0.05", "conduction_spin_splitting_meV": 0, "conduction_spin_splitting_coefficient_α_eV_Å": "under 0.05"}, "measured": ["Measured on SiC (phase not stated): band gap 3.0 eV (298 K).", "Measured on SiC (hexagonal, P63mc): band gap 3.26 eV.", "Measured on SiC (6H, P63mc): band gap 3.02 eV."], "ground_state": {"method": "r²SCAN", "program": "our DFT code", "energy_above_hull_meV_per_atom": 0, "magnetic_order": "none"}, "notes_on_the_results": {"notes": ["Without the coupling, neither edge is a threefold level that lies clear of the other bands, so no split-off energy is given.", "Spins at the valence edge: the band's two branches lie within 1 meV of each other. Near Γ they have no splitting that is linear in k, or one with a coefficient under 0.05 eV Å.", "Spins at the conduction edge: the band's two branches lie within 1 meV of each other. Near the zone-boundary point k = (0, 0.5, 1) they have no splitting that is linear in k, or one with a coefficient under 0.05 eV Å.", "The remaining notes are on the crystal's structure and ground state.", "Another structure of this formula is level with the crystal within the error of its estimate. The estimate rests on a stored DFT result in VASP's r²SCAN, shifted by a fit to the scale of our DFT code's r²SCAN. Only the shift depends on a structure that a learned potential relaxed."]}, "run_times": {"this_property": ["Our DFT code, r²SCAN+SOC single point with band energies (58 atoms, 64 k-points, with a search for the band edges over many further k-points): 23 min on 16 vCPUs (AMD EPYC)."]}}